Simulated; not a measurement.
{"formula": "CrTa2S6", "space_group": "C2/m", "property": "band gap", "method": {"name": "HSE06, without phonons or spin–orbit coupling, but for the values that name the coupling", "program": "dft", "known_error": "In our tests on 44 magnetic insulators of 3d metals, HSE06 missed the measured gap, mostly an edge of absorption, by 0.7 eV on average, and was usually too wide."}, "notes": ["Whether the gap is direct is judged in the zone of the magnetic cell, which is twice as large as the crystal's primitive cell and folds its bands.", "HSE06 can open a false gap in a magnetic chalcogenide, pnictide or intermetallic compound of V, Cr, Fe, Co or Ni that is really a metal, or make a real gap far too wide: in one of our tests three times the measured one.", "That is with the moments along c, and is only an estimate, since a magnet's band edges may be other states in the two methods.", "The remaining notes are on the crystal's structure and ground state.", "r²SCAN+rVV10 can choose the wrong magnetic order, or give one to a crystal that really has none."], "caution": "The crystal's structure or ground state is in some doubt; see the notes after the results.", "structure": {"cell": {"a": 11.996, "b": 3.268, "c": 10.043, "beta": 115.94}, "sites": [["Cr", "2a", 0, 0, 0], ["Ta", "4i", 0.3133, 0, 0.7044], ["S", "4i", 0.0138, 0, 0.2407], ["S", "4i", 0.2165, 0, 0.1268], ["S", "4i", 0.3397, 0, 0.4605]], "relaxed_in": "r²SCAN+rVV10", "starting_structure": "a calculated one from the Alexandria database"}, "values": {"band_gap_eV": 0.46, "gap_type": "direct", "least_direct_gap_eV": 0.46, "band_gap_with_spin_orbit_eV": 0.46}, "ground_state": {"method": "r²SCAN+rVV10", "program": "dft", "energy_above_hull_meV_per_atom": 95, "band_gap_eV": 0.13, "band_gap_with_spin_orbit_eV": 0.13, "magnetic_order": "antiferromagnetic"}, "notes_on_the_results": {"notes": ["Spin–orbit coupling doesn't change the gap in r²SCAN+rVV10 on this structure, and so is taken not to change HSE06's.", "The coupling changes the ground state's gap by at most a third, and on average narrows its direct gaps by under a third of the least one, so the bands are taken not to be inverted by it.", "The remaining notes are on the crystal's structure and ground state.", "Another structure of this formula, one from Alexandria in space group C2/m too but with its atoms arranged differently, lies 84 meV per atom below the crystal.", "Calculated moments can open a gap as narrow as this crystal's in one that is really a metal, as r²SCAN's do in TaSe₂, though a real gap may also be wider."]}, "run_times": {"this_property": ["HSE06 single point with band energies, 3 runs (18 atoms, 24 k-points, spin-polarised): from 51 s (bands at 7 k-points) to 91 s (bands at 10 k-points) on 16 vCPUs (Intel Xeon), summing to 3.5 min.", "PBEsol+U single point, 2 runs (18 atoms, 8 k-points, spin-polarised): 14 to 15 s each on 4 vCPUs (Intel Xeon).", "PBEsol+U search for the lowest filling of the orbitals (18 atoms, 8 k-points, spin-polarised, light settings): 18 s on 4 vCPUs (Intel Xeon).", "Together these used 59 vCPU-minutes."]}}